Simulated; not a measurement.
{"formula": "Fr2CuAsBr6", "space_group": "Fm-3m", "property": "Bader charges", "method": {"name": "r²SCAN+rVV10, with Bader's analysis of the density", "program": "our DFT code", "known_error": "In our tests on over 100 crystals, our DFT code's and VASP's mean charges of an element differed by 0.01 e in the median, and by about 0.3 e at most, in perchlorates, where our DFT code's match a calculation with all the electrons."}, "notes": ["A Bader charge is not an oxidation state: in a salt it's usually smaller, and in an alloy it also counts how the atoms share the space.", "Our own script averages the atoms' charges, and gives any maximum of the density on a bond between two like atoms of a non-metal or metalloid to those atoms.", "The values leave out spin–orbit coupling.", "The remaining notes are on the crystal's structure and ground state.", "Nearly all the compounds of Fr from which the hull is built are copies of like elements' compounds, so a missing competing phase is likelier than usual.", "r²SCAN binds monovalent Cu in halides too weakly against divalent Cu and the metal, by 0.3 to 0.5 eV for each Cu atom in our tests against measurement. So it makes the real CuCl, CuBr and CuI unstable, and halides with less Cu too stable.", "r²SCAN+rVV10 puts Cu's and Ag's filled d levels too high, so such a compound's gap is typically 1 to 2 eV too narrow, and can close."], "structure": {"cell": {"a": 10.67}, "sites": [["Fr", "8c", 0.25, 0.25, 0.25], ["Cu", "4a", 0, 0, 0], ["As", "4b", 0.5, 0.5, 0.5], ["Br", "24e", 0.2477, 0, 0]], "relaxed_in": "r²SCAN+rVV10", "starting_structure": "a guess, made by putting other elements into a known structure and scaling its cell"}, "values": {"mean_charges_e": {"Fr": 0.85, "Cu": 0.67, "As": 0.95, "Br": -0.55}, "mean_basin_volumes_Å3": {"Fr": 38.8, "Cu": 12.9, "As": 16.8, "Br": 32.7}}, "ground_state": {"method": "r²SCAN+rVV10", "program": "our DFT code", "energy_above_hull_meV_per_atom": 28, "magnetic_order": "none"}, "run_times": {"this_property": ["Our DFT code, r²SCAN+rVV10 single point with Bader charges (10 atoms, 5×5×5 k-mesh): 44 s on 4 vCPUs (Intel Xeon)."]}}